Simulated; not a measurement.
{"formula": "In3VO7", "space_group": "Cmcm", "property": "electronic permittivity and Born charges", "method": {"name": "HSE06 perturbation theory, with the ions held, on the structure from r²SCAN", "program": "dft", "known_error": "In our tests of HSE06 on 19 crystals without moments, the electronic permittivity was typically 2% from the measured one, and at worst 35% too low."}, "notes": ["Those differ slightly, which adds to the error of any difference between the runs, and can by itself fail a check.", "The indices and the reflectance, at normal incidence, hold well below the gap and above the vibrations, and the polarisability is by Clausius and Mossotti's relation. A single permittivity is a mean over directions, and the single index and the reflectance follow from the mean electronic permittivity. The principal indices are listed lowest first, and the birefringence is their spread.", "Tensors have x along a and y in the plane of a and b, and a Born tensor is that of the atom at its site's listed position, with a row for each direction of the field. An element's sites are numbered in the structure's order.", "The remaining notes are on the crystal's structure and ground state.", "The gap in r²SCAN is typically 20 to 30% too narrow, by our tests."], "caution": "Some of these results are doubtful; see the notes after them.", "values": {"electronic_permittivity": 5.46, "refractive_index": 2.34, "principal_refractive_indices": [2.168, 2.277, 2.548], "birefringence": 0.379, "reflectance_below_the_gap": 0.16, "electronic_polarisability_Å3_per_formula_unit": 18.8, "electronic_permittivity_tensor": [[5.18, 0, 0], [0, 4.7, 0], [0, 0, 6.49]], "born_charges_e": [{"site": "In1", "mean": 3.38, "tensor": [[3.22, 0, 0], [0, 3.33, 0], [0, 0, 3.58]]}, {"site": "In2", "mean": 3.73, "tensor": [[4.08, -0.07, 0.38], [0.24, 3.43, 0.52], [-0.15, 0.01, 3.67]]}, {"site": "V", "mean": 8.66, "tensor": [[6.91, 0, 0], [0, 5.76, 0], [0, 0, 13.33]]}, {"site": "O1", "mean": -4.23, "tensor": [[-1.12, 0, 0], [0, -1.19, 0.66], [0, 1.06, -10.39]]}, {"site": "O2", "mean": -2.27, "tensor": [[-2.3, 0, 0], [0, -2.39, 0.25], [0, 0.26, -2.12]]}, {"site": "O3", "mean": -2.59, "tensor": [[-2.7, -0.73, 0], [-0.77, -2.59, 0], [0, 0, -2.48]]}, {"site": "O4", "mean": -2.78, "tensor": [[-3.58, 1.67, 0], [1.79, -2.4, 0], [0, 0, -2.34]]}]}, "structure": {"cell": {"a": 10.263, "b": 7.384, "c": 6.953}, "sites": [["In", "4c", 0, 0.4403, 0.25], ["In", "8d", 0.25, 0.25, 0], ["V", "4c", 0, 0.9779, 0.25], ["O", "4a", 0, 0, 0], ["O", "8e", 0.3652, 0, 0], ["O", "8g", 0.1268, 0.1952, 0.25], ["O", "8g", 0.1326, 0.8257, 0.25]], "relaxed_in": "r²SCAN", "starting_structure": "a calculated one from the Alexandria database"}, "ground_state": {"method": "r²SCAN", "program": "dft", "energy_above_hull_meV_per_atom": 66, "magnetic_order": "none"}, "notes_on_the_results": {"notes": ["The field's k-mesh was a little too coarse. So HSE06's response is corrected by two thirds of the change that r²SCAN shows from that mesh to a converged one, since HSE06's electronic permittivity changed by about that share in our tests. Uncorrected, the mean electronic permittivity is 5.31.", "The structure's stability wasn't tested in HSE06. In r²SCAN a vibration at Γ is imaginary, at 270i cm⁻¹."]}, "run_times": {"this_property": ["HSE06 single point (22 atoms, 16 k-points): 21 s on 16 vCPUs (AMD EPYC).", "HSE06 DFPT permittivity and Born charges with their ground state (22 atoms, 16 k-points): 11 min on 16 vCPUs (AMD EPYC).", "r²SCAN DFPT permittivity and Born charges with their ground state (22 atoms, 16 k-points): 66 s on 16 vCPUs (AMD EPYC).", "r²SCAN DFPT permittivity and Born charges with their ground state (22 atoms, 60 k-points, further k-points of its own for the field's response): 4 s on one H100 GPU.", "Together these used 3.4 vCPU-hours and 4 s of an H100."]}}